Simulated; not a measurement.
{"formula": "Tl3TeO3F3", "space_group": "R3m", "property": "spin–orbit splittings at the band edges", "method": {"name": "r²SCAN with spin–orbit coupling", "program": "dft", "known_error": "In our tests on 11 semiconductors with no atom heavier than tellurium, r²SCAN's split-off energies were typically 5% under the measured ones (in Carrier and Wei, arXiv:cond-mat/0403409), while its gaps are usually too narrow, and its spin splittings have had only one test against measurement (Sakano et al., arXiv:1205.3005)."}, "notes": ["The bands, and so the gap, were made self-consistent with spin–orbit coupling, with no atom moved.", "Coordinates of k are in the reciprocal axes of the conventional cell.", "The remaining notes are on the crystal's structure and ground state.", "The gap in r²SCAN is typically 20 to 30% too narrow, by our tests."], "values": {"r²SCAN_gap_without_the_coupling_eV": 3.2, "r²SCAN_gap_with_the_coupling_eV": 3.14, "valence_top_at": "near k = (0.25, 0.29, 1.46)", "conduction_bottom_at": "near k = (0, 0.02, 1.48)", "valence_spin_splitting_meV": 8, "conduction_spin_splitting_meV": 9, "conduction_spin_splitting_coefficient_α_eV_Å": 0.18}, "structure": {"cell": {"a": 6.131, "c": 17.863}, "sites": [["Tl", "3a", 0, 0, 0], ["Tl", "3a", 0, 0, 0.2087], ["Tl", "3a", 0, 0, 0.4602], ["Te", "3a", 0, 0, 0.7297], ["O", "9b", 0.1566, 0.8434, 0.7752], ["F", "9b", 0.1955, 0.8045, 0.3218]], "relaxed_in": "r²SCAN", "starting_structure": "a calculated one, made by putting other elements into a structure from the Materials Project or the Crystallography Open Database and relaxing it with the learned potential PET-OMat"}, "ground_state": {"method": "r²SCAN", "program": "dft", "energy_above_hull_meV_per_atom": 31, "magnetic_order": "none"}, "notes_on_the_results": {"notes": ["Without the coupling, neither edge is a threefold level that lies clear of the other bands, so no split-off energy is given.", "Spins at the valence edge: the band's two branches lie 7.5 meV apart. The edge is a valley away from the k-points at which time reversal makes them meet, so it has no linear coefficient.", "Spins at the conduction edge: the band's two branches lie 9.0 meV apart. The edge lies 0.026 Å⁻¹ from the zone-boundary point k = (0, 0, 1.5), where time reversal makes them meet, and 2.0 meV lower than the band there. Near that point they part by 2αk, with a linear coefficient α of 0.18 eV Å across [0 0 1] and next to nothing along it. The spins circle round the point at right angles to k, in Rashba's pattern. Their component along any one axis makes up at most 50% of their squared length, with each direction of k weighted by its splitting squared. Rashba's pattern makes up 100% of the spins' squared length, with the same weights.", "The remaining notes are on the crystal's structure and ground state.", "The crystal's relaxation began in space group R3 with 10 atoms in the primitive cell, and ended within 0.03 Å of the higher symmetry of space group R3m."]}, "run_times": {"this_property": ["r²SCAN+SOC single point with band energies (10 atoms, 4×4×4 k-mesh, with a search for the band edges over many further k-points): 34 s on 16 vCPUs (Intel Xeon)."]}}